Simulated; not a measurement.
{"material": "amorphous SiO₂/largely crystalline HfO₂ with an oxide layer of 50% Ca and 50% Po", "family": "dipole layers between amorphous silica and largely crystalline hafnia", "design": {"dopant": "Ca", "codopant": "Po", "share": 50}, "added_cations_1e14_per_cm2": {"Ca": 3.63, "Po": 3.63}, "method": "Learned potentials made this structure. NEP89 quenched the two films, and PET-MAD relaxed them, and then, with every mass set to 25 u, melted the middle of the stack at 5000 K, held it at 3200 K for 4.5 ps, cooled it to 1400 K in 9 ps and then to 100 K, and relaxed it. r²SCAN at 500 eV (PAW, Γ point, dipole correction) then relaxed it for up to 12 steps, towards 0.12 eV/Å. Atoms tagged 0 stayed where the potentials put them, and those tagged 2 moved as one body. The undoped stacks' and crystalline oxides' values were calculated beforehand in the DFT code, with the same PAW files. A threshold shift is the vacuum step of a blank, which is the same stack with a layer of HfO₂, less this stack's.", "check_against_measurements": "This method missed its check: for six elements, differences between mean shifts were 0.32 V off, where 0.25 was allowed and predicting no change gives 0.44. That supports a large change's direction, and not its size. The other quantities are unchecked. No measured shift was compared for Ca. No measured shift was compared for Po.", "limits": "There is no silicon channel, gate metal or fixed charge, and the layer was put at the interface by hand. The potentials have no explicit long-range electrostatics. PET-MAD's energies favour large dipoles more than r²SCAN's do, so it probably exaggerates differences between layers. The slab's free faces can set its gap. The melt's height is fixed by an assumed volume for each oxide, which the added thickness mostly repeats.", "note": "This is one small glass. Its step scatters from glass to glass by 0.6 to 1.2 V, depending on the layer, so only the mean of many is a prediction. A state's shares are as the DFT code divides it among the atoms, and another division would give other shares.", "zero_of_the_shifts": "The blank only adds HfO₂ to HfO₂, which should shift nothing, yet its vacuum step lies 0.26 ± 0.05 V from that of the stack with no layer, for an unknown cause. So the zero of these shifts is unsure by about that much, and those from the blank were mostly more negative than the measured ones.", "threshold_shift_of_all_cells_V": {"mean": -0.968, "standard_error": 0.074, "cells": 127, "mean_from_the_stack_with_no_layer": -0.707}, "r2SCAN": {"vacuum_step_hafnia_less_silica_eV": -0.498, "slab_gap_eV": 2.802, "highest_filled_state_shares": {"Si": 0.0, "O": 0.94, "Hf": 0.06, "Po": 0.0, "Ca": 0.0}, "lowest_empty_state_shares": {"Si": 0.02, "O": 0.48, "Hf": 0.02, "Po": 0.47, "Ca": 0.01}, "threshold_shift_V": -0.662, "largest_force_left_eV_per_angstrom": 0.087, "dopants": {"Ca": {"effective_coordination_number": 5.81, "oxygen_bond_angstrom": 2.392, "share_of_its_oxygens_on_Si": 0.57, "share_of_its_oxygens_on_Hf": 0.57}, "Po": {"effective_coordination_number": 3.91, "oxygen_bond_angstrom": 2.104, "share_of_its_oxygens_on_Si": 0.53, "share_of_its_oxygens_on_Hf": 0.4}}, "Si_O_Si_bridges": 38, "oxygens_on_one_Si": 20, "O_O_bonds": 0}, "structure_from_the_learned_potentials": {"cell_angstrom": [10.5, 10.5, 30.0], "elements": "Si Si O O Si O Si O Si Si O O O O O O Si O O Si O O Si O O O O O Si O O O O Si O O Si Si O O Si O Si Si O O Si Si O O O O O O Si O O O O O O O Si O O Si O Si Si O O Si O O O O O O Hf O Hf O O O Hf O O O O O O O Hf O O Hf O O O Hf O Hf Hf Hf Hf O Hf O Hf Hf O Hf O O O O O Hf O O Hf Hf O O Hf Hf O O O O O O O O O Hf Hf O O O Hf O Hf Hf Po Po O O Ca O Ca Po O Ca O O O O Po Ca O O O O", "tags": "01010000111000011101111001001111111001100001110001010110001110011110111022211112211121111122122211112122122121122121211221212111121112221121111211111111111111111111", "positions_angstrom": [[4.026, 0.804, 6.408], [8.209, 1.376, 12.269], [7.85, 9.579, 5.562], [7.804, 6.368, 10.377], [6.425, 9.243, 6.32], [7.815, 1.216, 8.776], [9.622, 6.257, 6.238], [5.628, 2.714, 9.056], [3.327, 8.798, 10.399], [2.519, 2.641, 11.008], [4.029, 9.116, 19.215], [0.784, 2.546, 5.718], [5.471, 4.987, 5.769], [0.204, 5.222, 5.537], [9.85, 6.064, 7.856], [2.369, 7.818, 11.384], [7.189, 2.498, 9.507], [2.666, 3.066, 14.795], [6.724, 6.075, 7.83], [7.058, 5.442, 9.271], [10.397, 4.326, 9.901], [3.494, 3.858, 10.462], [3.969, 4.081, 14.304], [9.876, 7.841, 5.891], [8.093, 5.905, 5.728], [4.049, 9.685, 11.567], [2.8, 4.302, 5.657], [1.184, 4.244, 7.73], [7.659, 6.784, 11.956], [6.61, 2.601, 16.096], [2.218, 9.77, 9.664], [2.04, 1.91, 9.645], [8.193, 5.604, 12.929], [4.652, 3.966, 9.333], [5.605, 5.12, 9.991], [3.598, 0.368, 7.942], [8.024, 10.09, 8.686], [0.959, 7.267, 10.845], [4.295, 7.784, 9.726], [4.524, 2.376, 6.252], [1.084, 0.961, 6.021], [5.212, 10.276, 5.936], [9.383, 9.387, 6.132], [9.169, 9.186, 11.256], [9.127, 2.434, 13.032], [0.354, 6.299, 11.971], [1.238, 4.073, 6.118], [2.177, 0.593, 8.731], [4.113, 4.438, 7.909], [6.421, 10.299, 15.925], [6.049, 7.687, 5.921], [6.144, 7.207, 12.366], [2.629, 0.649, 5.54], [7.432, 2.142, 11.067], [3.397, 0.191, 12.652], [6.734, 9.429, 7.922], [9.28, 9.691, 7.737], [1.032, 0.646, 7.608], [7.788, 3.977, 9.142], [1.369, 3.167, 11.997], [10.479, 8.546, 10.612], [10.432, 10.447, 5.439], [4.257, 4.004, 6.352], [9.351, 0.174, 11.92], [1.306, 6.475, 9.457], [2.807, 1.986, 16.042], [8.055, 9.455, 10.134], [0.467, 5.274, 8.75], [2.447, 9.476, 18.939], [8.536, 8.119, 12.273], [1.512, 8.409, 18.199], [6.55, 6.152, 6.235], [5.5, 9.914, 23.749], [7.966, 8.495, 22.406], [2.95, 10.038, 23.862], [3.378, 1.634, 11.904], [6.973, 3.307, 18.595], [0.313, 1.358, 21.918], [2.9, 5.241, 19.444], [10.473, 10.066, 23.905], [9.802, 1.491, 23.552], [8.42, 4.599, 15.932], [1.805, 10.277, 20.152], [10.216, 3.35, 17.832], [9.569, 4.829, 23.419], [0.133, 4.757, 14.249], [6.83, 9.982, 20.116], [0.25, 8.325, 21.888], [5.495, 4.976, 21.745], [9.433, 5.617, 19.202], [3.062, 6.695, 23.79], [7.99, 4.643, 22.235], [5.158, 3.229, 17.36], [0.565, 3.154, 23.699], [8.435, 6.521, 23.88], [6.722, 10.099, 22.179], [9.186, 8.608, 17.642], [8.685, 2.498, 20.282], [7.066, 6.658, 20.285], [5.863, 1.47, 14.538], [5.53, 1.439, 21.943], [5.76, 8.123, 19.696], [4.205, 8.378, 23.3], [1.895, 3.15, 22.173], [8.528, 9.881, 16.259], [2.718, 8.404, 21.886], [1.606, 10.101, 22.256], [5.34, 1.246, 18.46], [4.257, 1.191, 23.553], [8.547, 2.815, 16.828], [2.873, 5.805, 17.559], [9.627, 8.17, 23.457], [0.375, 6.581, 23.761], [2.826, 0.053, 17.741], [2.795, 4.943, 21.945], [0.178, 4.727, 21.745], [5.782, 1.882, 24.561], [6.106, 4.917, 19.72], [5.834, 5.293, 17.751], [8.652, 3.101, 24.261], [6.931, 6.47, 22.363], [10.067, 3.856, 19.811], [8.041, 1.011, 22.831], [9.2, 1.364, 15.601], [4.324, 5.078, 23.454], [4.665, 6.582, 16.738], [5.43, 8.399, 21.678], [1.45, 6.444, 20.046], [4.533, 6.422, 19.689], [3.481, 3.155, 23.624], [4.431, 3.735, 19.391], [7.873, 8.397, 14.935], [3.894, 8.512, 16.142], [5.553, 6.907, 23.737], [2.735, 1.286, 22.032], [1.688, 6.605, 22.192], [4.819, 9.993, 17.248], [5.89, 8.195, 17.689], [6.013, 4.434, 24.241], [1.67, 3.456, 20.038], [7.24, 1.381, 19.4], [0.202, 6.45, 16.598], [10.373, 7.179, 18.39], [6.842, 2.948, 23.321], [0.294, 0.933, 14.088], [6.012, 8.455, 14.161], [4.329, 1.405, 16.074], [2.854, 2.869, 17.405], [4.142, 6.224, 11.502], [7.153, 0.665, 13.242], [1.744, 9.109, 15.984], [10.143, 4.332, 12.013], [1.559, 0.984, 15.798], [1.365, 4.515, 16.324], [5.114, 3.09, 13.731], [5.685, 6.702, 15.046], [1.949, 10.238, 13.254], [10.232, 9.659, 14.986], [9.232, 6.076, 14.908], [3.152, 1.703, 19.498], [3.506, 5.26, 13.39], [4.436, 4.54, 15.833], [4.45, 0.212, 13.856], [8.222, 0.872, 17.835]]}, "structure_after_r2SCAN": {"cell_angstrom": [10.5, 10.5, 30.0], "elements": "Si Si O O Si O Si O Si Si O O O O O O Si O O Si O O Si O O O O O Si O O O O Si O O Si Si O O Si O Si Si O O Si Si O O O O O O Si O O O O O O O Si O O Si O Si Si O O Si O O O O O O Hf O Hf O O O Hf O O O O O O O Hf O O Hf O O O Hf O Hf Hf Hf Hf O Hf O Hf Hf O Hf O O O O O Hf O O Hf Hf O O Hf Hf O O O O O O O O O Hf Hf O O O Hf O Hf Hf Po Po O O Ca O Ca Po O Ca O O O O Po Ca O O O O", "tags": "01010000111000011101111001001111111001100001110001010110001110011110111022211112211121111122122211112122122121122121211221212111121112221121111211111111111111111111", "positions_angstrom": [[4.026, 0.804, 6.408], [8.297, 1.436, 12.261], [7.85, 9.579, 5.562], [7.797, 6.374, 10.416], [6.425, 9.243, 6.32], [7.815, 1.216, 8.776], [9.622, 6.257, 6.238], [5.628, 2.714, 9.056], [3.35, 8.854, 10.465], [2.536, 2.65, 11.019], [4.132, 9.372, 19.245], [0.784, 2.546, 5.718], [5.471, 4.987, 5.769], [0.204, 5.222, 5.537], [9.85, 6.064, 7.856], [2.378, 7.845, 11.395], [7.196, 2.506, 9.504], [2.734, 3.27, 14.886], [6.724, 6.075, 7.83], [7.064, 5.462, 9.283], [10.374, 4.378, 9.937], [3.507, 3.86, 10.463], [4.021, 4.279, 14.365], [9.876, 7.841, 5.891], [8.093, 5.905, 5.728], [4.017, 9.697, 11.694], [2.8, 4.302, 5.657], [1.184, 4.244, 7.73], [7.689, 6.835, 11.997], [6.676, 2.835, 16.125], [2.242, 9.8, 9.701], [2.041, 1.908, 9.662], [8.263, 5.682, 12.975], [4.658, 3.974, 9.333], [5.605, 5.134, 9.988], [3.598, 0.368, 7.942], [8.024, 10.09, 8.686], [0.979, 7.301, 10.828], [4.363, 7.878, 9.8], [4.524, 2.376, 6.252], [1.084, 0.961, 6.021], [5.212, 10.276, 5.936], [9.383, 9.387, 6.132], [9.199, 9.231, 11.246], [9.247, 2.505, 12.971], [0.372, 6.379, 11.986], [1.238, 4.073, 6.118], [2.177, 0.593, 8.731], [4.113, 4.438, 7.909], [6.513, 10.506, 15.948], [6.049, 7.687, 5.921], [6.204, 7.304, 12.444], [2.629, 0.649, 5.54], [7.47, 2.172, 11.068], [3.461, 0.268, 12.768], [6.734, 9.429, 7.922], [9.28, 9.691, 7.737], [1.032, 0.646, 7.608], [7.785, 3.992, 9.145], [1.4, 3.215, 12.0], [10.499, 8.58, 10.585], [10.432, 10.447, 5.439], [4.257, 4.004, 6.352], [9.395, 0.221, 11.89], [1.321, 6.476, 9.457], [2.893, 2.191, 16.138], [8.064, 9.456, 10.135], [0.467, 5.274, 8.75], [2.551, 9.761, 18.987], [8.584, 8.178, 12.291], [1.604, 8.708, 18.233], [6.55, 6.152, 6.235], [5.645, 10.234, 23.815], [8.111, 8.815, 22.472], [3.096, 10.358, 23.928], [3.396, 1.662, 11.936], [7.107, 3.57, 18.591], [0.455, 1.705, 21.974], [3.038, 5.523, 19.542], [10.618, 10.386, 23.971], [9.947, 1.811, 23.618], [8.504, 4.855, 15.991], [1.938, 10.571, 20.209], [10.303, 3.585, 17.899], [9.714, 5.149, 23.485], [0.211, 4.848, 14.317], [6.944, 10.272, 20.178], [0.393, 8.633, 21.956], [5.641, 5.287, 21.8], [9.604, 5.865, 19.252], [3.207, 7.015, 23.856], [8.135, 4.963, 22.301], [5.264, 3.518, 17.406], [0.711, 3.474, 23.765], [8.58, 6.841, 23.946], [6.867, 10.419, 22.245], [9.283, 8.842, 17.707], [8.756, 2.806, 20.332], [7.203, 6.95, 20.333], [5.962, 1.666, 14.585], [5.675, 1.759, 22.009], [5.892, 8.412, 19.765], [4.35, 8.697, 23.366], [2.04, 3.47, 22.239], [8.603, 10.106, 16.339], [2.863, 8.724, 21.952], [1.752, 10.421, 22.322], [5.448, 1.52, 18.486], [4.402, 1.511, 23.619], [8.614, 3.075, 16.911], [2.982, 6.039, 17.639], [9.772, 8.49, 23.523], [0.52, 6.901, 23.827], [2.938, 0.334, 17.789], [2.94, 5.262, 22.011], [0.32, 5.019, 21.798], [5.928, 2.201, 24.627], [6.259, 5.195, 19.779], [5.951, 5.546, 17.796], [8.798, 3.421, 24.327], [7.076, 6.789, 22.428], [10.205, 4.105, 19.89], [8.186, 1.331, 22.897], [9.255, 1.632, 15.636], [4.47, 5.398, 23.52], [4.766, 6.849, 16.826], [5.569, 8.7, 21.742], [1.605, 6.76, 20.099], [4.691, 6.696, 19.719], [3.626, 3.475, 23.69], [4.592, 4.011, 19.468], [7.991, 8.574, 15.032], [4.001, 8.76, 16.198], [5.699, 7.227, 23.803], [2.88, 1.606, 22.098], [1.834, 6.925, 22.258], [4.918, 10.244, 17.301], [6.014, 8.465, 17.749], [6.158, 4.754, 24.307], [1.823, 3.749, 20.09], [7.328, 1.653, 19.456], [0.306, 6.694, 16.603], [10.504, 7.434, 18.42], [6.987, 3.268, 23.387], [0.357, 1.152, 14.224], [6.165, 8.643, 14.213], [4.39, 1.565, 16.067], [3.016, 3.103, 17.475], [4.244, 6.322, 11.532], [7.269, 0.804, 13.313], [1.859, 9.343, 15.98], [10.207, 4.412, 12.051], [1.569, 1.277, 15.928], [1.469, 4.722, 16.416], [5.14, 3.258, 13.779], [5.783, 6.945, 15.133], [2.059, 10.396, 13.52], [10.296, 9.898, 15.074], [9.375, 6.242, 14.918], [3.308, 1.978, 19.585], [3.531, 5.43, 13.426], [4.511, 4.787, 15.867], [4.626, 0.329, 13.868], [8.299, 1.11, 17.891]]}, "run_times": ["melt and quench of 2 cells with the learned potential PET-MAD, 64 runs (164 atoms): 1,978 to 8,835 s each on 4 vCPUs (AMD EPYC, Intel Xeon).", "r²SCAN relaxation, 127 runs (164 atoms): 495 to 2,556 s each on 16 vCPUs (AMD EPYC, Intel Xeon).", "HSE06 single point, 4 runs (164 atoms): 1,406 to 2,789 s each on 16 vCPUs (Intel Xeon)."]}